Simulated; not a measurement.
{"formula": "Sc6InP2S3", "space_group": "C2/m", "property": "relaxed structure and formation energy", "method": {"name": "r²SCAN", "program": "dft", "known_error": "On compounds other than oxides and halides in our tests, it missed measured formation enthalpies by 0.06 eV per atom and volumes by 1.6% on average. Its competing phases and elements may have used any of our builds. Put on one zero, their energies agreed within 0.13 meV per atom in nine of ten, but about one magnetic run in fifty ended in another state."}, "notes": ["A learned potential took the relaxation's first steps, and DFT finished it. No distortion of lower symmetry was looked for, except any that an order of spins or orbitals brings, so the crystal may be unstable against one.", "The hull is built from a list of measured and predicted phases of these elements, in the same method. Most of those were relaxed by a learned potential and then loosely by DFT, which in a few left the potential's cell as it was.", "In our tests the cohesive energies of 22 transition metals missed by 0.4 eV per atom on average, and a compound carries its elements' errors in proportion.", "The states at the Fermi level are averaged over about 0.1 eV.", "A label such as Sc1 counts that element's sites, in the structure's order.", "Our list of phases has no other structure of this formula, so none was compared."], "values": {"formation_energy_eV_per_atom": -1.658, "energy_above_hull_meV_per_atom": 102, "cohesive_energy_eV_per_atom": 5.18, "band_gap_eV": 0.0, "states_at_fermi_level_per_eV_per_atom": 0.34, "unenhanced_sommerfeld_coefficient_mJ_per_K2_per_mol_of_atoms": 0.79, "density_g_per_cm3": 3.9, "volume_Å3_per_atom": 19.26, "magnetic_order": "none", "dimensions_of_bonding": 3, "is_polar": false, "nearest_neighbours_Å": {"Sc–S": 2.55, "Sc–P": 2.61, "Sc–In": 2.8}, "neighbours": {"Sc1": "3 P (1 at 2.61 and 2 at 2.62 Å), 3 S (2 at 2.71 and 1 at 2.77 Å) and 11 Sc at 3.61 to 3.82 Å [ScP₃S₃ octahedron, angles 86 to 93°]", "Sc2": "3 S (1 at 2.57 and 2 at 2.75 Å), 2 P at 2.64 Å, 1 In at 2.80 Å and 7 Sc (2 at 3.65, 2 at 3.71 and 3 at 3.72 Å)", "Sc3": "3 S (2 at 2.55 and 1 at 2.71 Å), 1 P at 2.68 Å, 2 In at 2.81 Å and 1 Sc at 3.50 Å [ScS₃P, with angles of 92, 93 and 173°]", "In": "6 Sc (2 at 2.80 and 4 at 2.81 Å) [octahedron, angles 83 to 97°]", "P": "6 Sc at 2.61 to 2.68 Å", "S1": "6 Sc (4 at 2.55 and 2 at 2.77 Å)", "S2": "6 Sc (1 at 2.57, 3 at 2.71 and 2 at 2.75 Å)"}, "shortest_distances_of_other_pairs_Å": {"In–In": 3.72}, "lowest_mixture_of_other_formulas": [{"formula": "Sc3PS2", "space_group": "Immm", "share_of_atoms": 0.5, "formation_energy_eV_per_atom": -2.025, "structure_is_from": "Alexandria"}, {"formula": "Sc2PS", "space_group": "R-3m", "share_of_atoms": 0.333, "formation_energy_eV_per_atom": -1.966, "structure_is_by_analogy": true}, {"formula": "ScIn", "space_group": "P4/mmm", "share_of_atoms": 0.167, "formation_energy_eV_per_atom": -0.556, "structure_is_from": "the Materials Project"}], "energy_above_that_mixture_meV_per_atom": 102}, "structure": {"cell": {"a": 16.6, "b": 3.716, "c": 7.72, "beta": 103.86}, "sites": [["Sc", "4i", 0.1717, 0, 0.5763], ["Sc", "4i", 0.1737, 0, 0.0949], ["Sc", "4i", 0.499, 0, 0.7263], ["In", "2a", 0, 0, 0], ["P", "4i", 0.3333, 0, 0.666], ["S", "2c", 0, 0, 0.5], ["S", "4i", 0.3329, 0, 0.1701]], "relaxed_in": "r²SCAN", "before_relaxation": {"source": "a calculated one from the Alexandria database", "space_group": "C2/m", "cell": {"a": 16.575, "b": 3.727, "c": 7.724, "beta": 104.04}, "sites": [["Sc", "4i", 0.1715, 0, 0.5753], ["Sc", "4i", 0.1756, 0, 0.0965], ["Sc", "4i", 0.4992, 0, 0.7239], ["In", "2a", 0, 0, 0], ["P", "4i", 0.3337, 0, 0.6672], ["S", "2c", 0, 0, 0.5], ["S", "4i", 0.3339, 0, 0.17]]}}, "notes_on_the_results": {"notes": ["Through its 3 P and 3 S, Sc1 shares edges with 12 Sc, and corners with 6 Sc (Sc–P/S–Sc 175 to 180°). Through its 2 P and 3 S, Sc2 shares edges with 8 Sc, and corners with 9 Sc (Sc–P/S–Sc 94 to 176°). Through its 1 P and 3 S, Sc3 shares edges with 5 Sc, and corners with 10 Sc (Sc–S/P–Sc 93 to 180°). That count leaves out In.", "The formation energy is relative to hcp Sc (ferromagnetic in r²SCAN, unlike the real metal; the moments lower that metal by about 40 meV per Sc atom), tetragonal In, black P (measured enthalpies usually start from red P or else from white P, which lies higher) and orthorhombic S₈.", "No lower state came from starting with parallel spins."]}, "run_times": {"relaxation_and_ground_state": ["The learned potential PET-MAD, first guess at the structure, which DFT may not use (12 atoms): 11 s on 4 vCPUs (AMD EPYC).", "r²SCAN single point, 2 runs (12 atoms): 22 s (36 k-points, spin-polarised) and 23 s (160 k-points, light settings) on 4 vCPUs (Intel Xeon).", "r²SCAN single point, 3 runs (12 atoms): from 10 s (160 k-points, spin-polarised, light settings) to 12 s (450 k-points) on 16 vCPUs (Intel Xeon), summing to 32 s.", "r²SCAN relaxation (12 atoms, 160 k-points, 5 steps): 14 s on 16 vCPUs (Intel Xeon).", "r²SCAN single point with band energies (12 atoms, 192 k-points, bands at 282 k-points): 19 s on 16 vCPUs (Intel Xeon).", "Together these used 21 vCPU-minutes."]}}